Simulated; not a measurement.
{"formula": "LiCaAl3N4", "space_group": "I4_1/a", "property": "refractive index and optical absorption", "method": {"name": "r²SCAN by independent particles, moved to HSE06's gap, without excitons, local fields, phonons or spin–orbit coupling", "program": "dft", "known_error": "In our tests on 54 crystals with direct gaps over 1.2 eV, it missed the refractive index measured below the gap by 3% on average, while Abbe numbers were about a quarter too high, and absorption near the edge was often only half the measured."}, "notes": ["Coordinates of k are in the reciprocal axes of the conventional cell.", "The remaining notes are on the crystal's structure and ground state.", "The gap in r²SCAN is typically 20 to 30% too narrow, by our tests."], "structure": {"origin_choice": 2, "cell": {"a": 11.144, "c": 12.831}, "sites": [["Li", "16f", 0.0154, 0.1042, 0.3158], ["Ca", "16f", 0.2327, 0.4941, 0.8157], ["Al", "16f", 0.0209, 0.0899, 0.0592], ["Al", "16f", 0.0223, 0.0854, 0.5662], ["Al", "16f", 0.0334, 0.0796, 0.8086], ["N", "16f", 0.0603, 0.4202, 0.9314], ["N", "16f", 0.0654, 0.4072, 0.6908], ["N", "16f", 0.0789, 0.4134, 0.1779], ["N", "16f", 0.0841, 0.4255, 0.4506]], "relaxed_in": "r²SCAN", "starting_structure": "a measured one from the Crystallography Open Database"}, "values": {"refractive_index_at_long_wavelengths": 2.08, "electronic_permittivity": 4.31, "refractive_index_at_589_nm": 2.13, "refractive_index_at_589_nm_by_polarisation": {"across c": 2.15, "along c": 2.09}, "birefringence_at_long_wavelengths": 0.045, "birefringence_at_589_nm": 0.054, "abbe_number": 29, "onset_of_direct_absorption_at_1_per_μm_eV": 4.74, "onset_above_band_gap_eV": 0.48, "onset_of_direct_absorption_at_10_per_μm_eV": 5.06, "direct_absorption_at_589_nm_per_μm": 0, "efficiency_of_an_ideal_solar_cell_0.5_μm_thick_by_direct_absorption_percent": 0.0}, "ground_state": {"method": "r²SCAN", "program": "dft", "energy_above_hull_meV_per_atom": 11, "magnetic_order": "none"}, "notes_on_the_results": {"notes": ["Every transition is moved up by 0.72 eV, which makes the least direct gap 4.56 eV, as in HSE06. The band gap in HSE06 is 4.26 eV, and without phonons nothing is absorbed between the two.", "The transition across r²SCAN's least direct gap, at a point near k = (0, 0, 0.33), is forbidden or nearly so: its Kane energy 2|p|²/m is under 0.01 eV. The first transition at that point whose mean Kane energy is 1 eV or more lies 0.66 eV higher.", "Some polarisation reaches 1 per μm at 4.73 eV, and at 4.88 eV all of them do, a spread of 0.15 eV. By axis, it is first reached at 4.73 eV across c and 4.88 eV along c.", "Up to 12 eV, the mean ε₂, smoothed by 0.1 eV, has a peak of 5.5 at 7.2 eV.", "The onsets share the error of HSE06's gap. In our tests on crystals other than halides to which it gave 4 to 6 eV, HSE06 missed 14 measured band gaps by 0.4 eV on average, nearly always too narrow, and 28 edges of absorption by as much, either way."]}, "run_times": {"this_property": ["HSE06 single point with band energies (72 atoms, 2×2×2 k-mesh, bands at 3 k-points): 31 s on 32 vCPUs (AMD EPYC).", "r²SCAN single point with independent-particle optics (72 atoms, 3×3×3 k-mesh, 393 bands, k·p interpolation between the k-points): 74 s on 16 vCPUs (AMD EPYC).", "r²SCAN single point with independent-particle optics (72 atoms, 3×3×3 k-mesh, 1 k-point for the optics, 153 empty bands): 25 s on 16 vCPUs (AMD EPYC).", "Together these used 43 vCPU-minutes."]}}